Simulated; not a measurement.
{"formula": "BaBiBS4", "space_group": "C2/m", "property": "point defect", "of": {"defect": "La on Ba's site"}, "method": {"name": "r²SCAN supercell at one k-point, searched from several starting structures in PBEsol, corrected for its size, and set against HSE06's band edges", "program": "VASP 6.6.1, with our DFT code for the band edges and the permittivity, and pydefect 0.10.1 for the correction", "known_error": "Twenty donors' levels were 0.15 eV from measured ones on average, but the seven deeper than 0.1 eV were 0.4 off and the worst 1.4; formation energies were 0.5 eV off for Schottky and Frenkel pairs, nearly all in halides, and a like calculation of neutral oxygen vacancies was 0.8 eV off."}, "notes": ["Charges from +2 to −1 were calculated, in a supercell of 56 atoms whose images lie 9.9 Å apart. There, at one mean-value k-point, away from Γ, VASP relaxed 13 defect structures with PBEsol, and then, with r²SCAN, the best at each charge that the defect held. A relaxation stops, often at its first step in the second functional, once it is predicted to gain under 4 meV more in the first or 8 meV in the second, and that gain is counted. One that runs out of steps may have up to 50 meV left. The size correction (after Kumagai and Oba) uses a static permittivity taken as 8 to over 200 by axis. In our DFT code's perturbation theory with r²SCAN a polar vibration is too near zero in frequency to fix the permittivity, and that vibration is taken as real and very soft.", "Where La has a partly filled d or f shell, its levels are less sure, since r²SCAN misplaces such a shell.", "The remaining notes are on the crystal's structure and ground state.", "Without spin–orbit coupling, the gap in r²SCAN of a compound of Pb, Bi or Po can be far wider than the real one, as it is in PbTe and Bi₂Te₃.", "With spin–orbit coupling a gap in r²SCAN is usually too narrow, so it needn't be nearer the real one than the gap without."], "caution": "Some of these results are doubtful; see the notes after them.", "structure": {"cell": {"a": 15.173, "b": 6.269, "c": 7.676, "beta": 101.29}, "sites": [["Ba", "4i", 0.1805, 0, 0.1905], ["Bi", "4i", 0.4515, 0, 0.2419], ["B", "4i", 0.1041, 0, 0.656], ["S", "4i", 0.0348, 0, 0.82], ["S", "4i", 0.3397, 0, 0.9546], ["S", "8j", 0.1395, 0.2477, 0.5708]], "relaxed_in": "r²SCAN", "starting_structure": "a measured one from the Crystallography Open Database"}, "values": {"host_band_gap_eV": 2.79, "stable_charges": [2, 1], "further_charges_may_be_stable": true, "transition_levels": [{"charges": "+2/+1", "above_valence_band_eV": 0.71, "below_conduction_band_eV": 2.07}], "formation_energy_with_fermi_level_at_valence_band_top_eV": {"+2": -2.16, "+1": -1.45}, "formation_energy_with_fermi_level_in_mid_gap_eV": -0.05, "growth_for_these_energies": {"favours_the_defect": "most", "chemical_potentials_from_elements_at_0_K_eV": {"La": -5.28, "Ba": -4.55}, "in_equilibrium_with": ["elemental Bi", "solid Bi₂S₃ from the Materials Project", "solid LaBS₃ (structure by analogy)"]}, "unpaired_electrons": {"+2": 1, "+1": 0}, "capture_of_a_carrier": {"charge_before": 2, "captures": "electron", "zero_phonon_line_eV": 2.07, "relaxation_energy_eV": 0.48, "mean_phonon_energy_meV": 32, "huang_rhys_factor": 14.7, "classical_barrier_to_nonradiative_capture_eV": 1.33, "emission_peak_if_radiative_eV": 1.6, "emission_width_at_300_K_eV": 0.39}}, "ground_state": {"method": "r²SCAN", "program": "our DFT code", "energy_above_hull_meV_per_atom": 0, "magnetic_order": "none"}, "notes_on_the_results": {"notes": ["Aligned by the mean electrostatic potential, HSE06's valence-band top lies 0.34 eV below r²SCAN's, and its conduction-band bottom 0.11 eV above r²SCAN's, whose gap is 2.34 eV with the supercell's settings. These values leave out spin–orbit coupling, which narrows the ground state's gap by 0.31 eV. Unless it is said below, a deep level stays put while those edges move, so its depth changes by that edge's shift.", "It isn't known whether the defect can turn negative.", "At a charge of +1, it has 8 S at 2.94 to 3.31 Å, where Ba had 9 S at 3.24 to 3.47 Å (of which 1 S is now 3.69 Å away). At a charge of +2, with one unpaired electron and 61% of the atoms' spin on three S, it has 9 S at 2.93 to 3.60 Å, where Ba had 9 S at 3.24 to 3.47 Å. At a charge of 0 the defect has the localised electron. 51% of its orbital is on one Bi, with 17% on another Bi, 6.0 Å away. The first Bi's 4 bonds to S, of 2.54 to 2.92 Å, lengthen by between 0.01 and 0.59 Å. The Bi moves 0.26 Å relative to those neighbours.", "At a charge of −1 it or the atoms near it can rearrange, but the best such structure that was found misses being stable by 0.14 eV where it comes nearest: it has 9 S at 2.93 to 3.42 Å and 1 B at 3.48 Å, where Ba had 9 S at 3.24 to 3.47 Å.", "At a charge of +2 the defect can capture an electron from the conduction-band bottom, which frees 2.07 eV. The atoms then move, by 5.6 amu^½ Å in mass-weighted distance, and give 0.48 eV to phonons, so the emission peaks at 1.60 eV. Of that relaxation, 0.22 eV is the correction for the cell's size, mostly for the ions' polarisation beyond it. The motion and its forces are only those within the cell. By the forces that set off that motion, the phonons' mean energy is 32 meV, and so the Huang–Rhys factor is 15. That makes the band 0.29 eV wide at half its height in the cold, and 0.39 eV at 300 K. The two states' parabolas cross 1.3 eV up, which is the classical barrier to capture without light. Any error in HSE06's gap passes into these energies. Stiff modes rule the phonons' mean energy, so the Huang–Rhys factor is a lower bound. The electron is taken from its band's edge, though by this method it first traps itself in this crystal, by 0.56 eV, which would lower the zero-phonon line by as much. In our tests in GaN, this method's emission peaks were 0.15 to 0.9 eV too low.", "An electron traps itself beside it by 0.60 eV, and in the perfect crystal by 0.56 eV, so the defect hardly binds it, and the energy and levels at a charge of 0 aren't counted.", "These numbers aren't settled, and are only for information. With the Fermi level at the valence-band top, the formation energy came out at 0.74 eV at a charge of 0 and 3.66 eV at −1. A localised carrier's energy is from an orbital of the distorted cell without it, and moves with its band edge from r²SCAN to HSE06. Counted from the valence-band top, the runs put the level (+1/0) at 2.19 eV.", "With the Fermi level less than 1.45 eV above the valence-band top its energy is below zero, so it would form until it had pushed the Fermi level back.", "By this method, the last hole at a charge of +2 is bound hardly more deeply, if at all, than one that traps itself in the perfect crystal, which gains 0.67 eV with its self-interaction avoided. So it may belong or pass to the host, and that charge may not be stable. Only the nearest neighbours are listed, so longer bonds may be left out. In such a compound of Bi, HSE06's gap may be too wide as well as too narrow, and the levels' depths err with it. The edges' error also passes into the formation energies of charged states, and of those with a shallow or localised carrier."]}, "run_times": {"this_property": ["Our DFT code, r²SCAN single point (14 atoms, 30 k-points): 9 s on 4 vCPUs (AMD EPYC).", "Our DFT code, HSE06 single point with band energies (14 atoms, 30 k-points, bands at 5 k-points): 3.0 min on 16 vCPUs (AMD EPYC).", "Our DFT code, r²SCAN single point with band energies (14 atoms, 64 k-points, bands at 4 k-points): 15 s on 4 vCPUs (AMD EPYC).", "Our DFT code, r²SCAN DFPT Γ-point phonons, permittivity and Born charges with their ground state (14 atoms, 48 k-points, further k-points of its own for the field's response): 59 s on 16 vCPUs (AMD EPYC).", "Our DFT code, r²SCAN DFPT Γ-point phonons with their ground state (14 atoms, 192 k-points): 82 s on 16 vCPUs (AMD EPYC).", "pydefect, finite-size charge corrections, 23 runs: 2 to 6 s each on 4 vCPUs (AMD EPYC), summing to 94 s.", "Its runs, timed or not, include those on the perfect crystal, and any on an element, but not those behind its hull of competing phases."]}}